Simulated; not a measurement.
{"formula": "VB", "space_group": "Cmcm", "property": "core-level shift in X-ray photoemission", "of": {"line": "B 1s", "reference": "ZrB₂, in space group 191"}, "method": {"name": "r²SCAN without spin–orbit coupling, with a core electron lifted to the Fermi level on one atom in a supercell of 48 atoms, and the valence electrons relaxed (ΔSCF). Our own script subtracts the reference crystal's result", "program": "VASP 6.6.1", "known_error": "In our tests on 43 lines of metals it missed the measured shifts by 0.3 eV on average, and Pd's and Pt's in intermetallics were about 0.6 too high."}, "notes": ["A positive shift is a higher binding energy than the reference's. The initial-state part is from the level's depth in the ground state, and the screening part is positive where the hole is screened less well than in the reference. Satellites, vibrations and surfaces are left out.", "The level's depth is from the crystal's own cell, and the screening part from two runs of the supercell with the same settings, with the hole and without. There the hole's atom is a species of its own, and the others may have softer PAW files.", "The reference was calculated at its measured structure."], "values": {"binding_energy_from_the_fermi_level_eV": 187.22, "binding_energy_shift_eV": -0.68, "initial_state_part_eV": -0.58, "screening_part_eV": -0.1, "counted_from": "the Fermi level", "reference_counted_from": "the Fermi level"}, "structure": {"cell": {"a": 3.031, "b": 8.004, "c": 2.957}, "sites": [["V", "4c", 0, 0.1476, 0.25], ["B", "4c", 0, 0.4373, 0.25]], "relaxed_in": "r²SCAN", "starting_structure": "a measured one from the Crystallography Open Database"}, "ground_state": {"method": "r²SCAN", "program": "our DFT code", "energy_above_hull_meV_per_atom": 0, "magnetic_order": "none"}, "run_times": {"this_property": ["VASP, r²SCAN ground state with its core levels, 2 runs: 29 s (3 atoms, 8,379 k-points) and 65 s (4 atoms, 5,760 k-points) on 16 vCPUs.", "VASP, r²SCAN ΔSCF core-level binding energy from a ground state and a core-hole run, 2 runs: 6.6 min (48 atoms, 72 k-points) and 12 min (81 atoms, 48 k-points) on 16 vCPUs (AMD EPYC).", "Together these used 5.5 vCPU-hours.", "Its runs, timed or not, include those on its reference."]}}